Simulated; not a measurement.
{"formula": "Mg5PdAu4", "space_group": "P4/mmm", "property": "plasma frequency and Fermi velocity", "method": {"name": "r²SCAN", "program": "The DFT code and BoltzTraP2 26.3.1", "known_error": "In our tests on 28 metals, its plasma frequencies missed the measured ones by 13% in the median and were mostly too high, most of all in the magnets Fe and FeSn, at 1.7 and 2.6 times the measured."}, "notes": ["BoltzTraP2 interpolated the bands from 5166 irreducible k-points. The sums over the Fermi surface are at 300 K, without spin–orbit coupling. The plasma frequency is Drude's, unscreened. All electrons are taken to have one mean free path λ, which isn't calculated. Correlations that make electrons heavier are left out."], "structure": {"cell": {"a": 3.234, "c": 16.38}, "sites": [["Mg", "1a", 0, 0, 0], ["Mg", "2g", 0, 0, 0.2035], ["Mg", "2g", 0, 0, 0.4062], ["Pd", "1d", 0.5, 0.5, 0.5], ["Au", "2h", 0.5, 0.5, 0.1018], ["Au", "2h", 0.5, 0.5, 0.3056]], "relaxed_in": "r²SCAN", "starting_structure": "a calculated one from the Alexandria database"}, "values": {"plasma_frequency_eV": 7.83, "rms_fermi_velocity_1e5_m_per_s": 12.1, "resistivity_times_mean_free_path_1e-16_ohm_m2": 10.1, "lowest_plasma_frequency_eV": 7.39, "highest_plasma_frequency_eV": 8.04, "resistivity_times_mean_free_path_along_best_axis_1e-16_ohm_m2": 9.41, "resistivity_times_mean_free_path_along_worst_axis_1e-16_ohm_m2": 11.7}, "ground_state": {"method": "r²SCAN", "program": "dft", "energy_above_hull_meV_per_atom": 1, "magnetic_order": "none"}, "notes_on_the_results": {"notes": ["The plasma frequency is 8.04 eV in the ab plane and 7.39 along c, with a root mean square of 7.83. On their own k-mesh, these sums have 0.27 states per eV and atom at the Fermi level.", "The resistivity times λ is 9.41 × 10⁻¹⁶ Ω m² in the ab plane and 11.7 along c, with a harmonic mean of 10.1."]}, "run_times": {"this_property": ["r²SCAN single point with band energies (10 atoms, 288 k-points, bands at 56 k-points): 15 s on 4 vCPUs (AMD EPYC).", "r²SCAN single point with band energies, 15 runs (10 atoms, 288 k-points): from 14 s (bands at 128 k-points) to 28 s (bands at 982 k-points) on 16 vCPUs (AMD EPYC), summing to 5.2 min.", "BoltzTraP2, band interpolation and Boltzmann transport, 5 runs (10 atoms, 9 bands): from 17 s (304 irreducible k-points) to 58 s (1,965 irreducible k-points) on 4 vCPUs (Intel Xeon), summing to 2.4 min.", "BoltzTraP2, band interpolation and Boltzmann transport (10 atoms, 9 bands, 5,166 irreducible k-points): 4.7 min on 32 vCPUs (AMD EPYC).", "Together these used 4.1 vCPU-hours."]}}